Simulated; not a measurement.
{"formula": "Nb2V3Cr", "space_group": "R-3m", "property": "surface energy and work function", "of": {"face": "(0 0 0 1)", "terminations": ["Nb, with Cr at 0.50 Å beneath it as cut", "3 V, with Nb at 1.50 Å beneath it as cut"]}, "method": {"name": "r²SCAN on a slab", "program": "dft", "known_error": "In our r²SCAN tests, work functions were 0.2 eV too low on average and up to 0.7 (37 faces of 16 crystals), and five elements' mean surface energies within 21% of measurement; compounds' are untested."}, "notes": ["The slab has no spin, so any moment that Cr would take up at the face is left out.", "The surface stress is rough: in our test on one face of a metal, it went from 0.8 to 1.9 N/m with the mesh and the thickness.", "The cut breaks 40.7 Nb–V (2.90 to 2.94 Å), 13.6 V–Cr (2.48 Å) and 4.5 Nb–Nb (3.01 Å) bonds per nm², for the two new faces together.", "The slab's two sides differ, so its energy and stress are their means, and any pair of numbers is in the order of the terminations.", "The slab is bare and stoichiometric. A learned potential (PET-OMat) chose its cut and starting positions, from which r²SCAN relaxed it, with its middle held. A reconstruction may have been missed, and no other thickness was tried."], "structure": {"cell": {"a": 5.054, "c": 12.02}, "sites": [["Nb", "6c", 0, 0, 0.375], ["V", "9d", 0.5, 0, 0.5], ["Cr", "3a", 0, 0, 0]], "relaxed_in": "r²SCAN", "starting_structure": "a calculated one from the Alexandria database", "slab": {"atoms": 24, "thickness_A": 16.0, "surface_cell": {"a": 5.05, "b": 5.05, "gamma": 120.0}}}, "values": {"mean_surface_energy_J_per_m2": 3.07, "work_function_eV": [3.67, 4.49], "mean_tensile_surface_stress_averaged_over_directions_N_per_m": 1.8, "outer_atoms_move_out_from_slab_middle_A": [{"Nb": -0.2}, {"V": -0.1}]}, "ground_state": {"method": "r²SCAN", "program": "dft", "energy_above_hull_meV_per_atom": 0, "magnetic_order": "none"}, "run_times": {"this_property": ["The learned potential PET-OMat, first guess at the structure, which DFT may not use (6 atoms): 10 s on 4 vCPUs (AMD EPYC).", "The learned potential PET-OMat, screening and relaxations of candidate slabs, 4 runs (at most 112 atoms): from 50 s (1 face) to 4.0 min (12 faces) on 16 vCPUs (AMD EPYC), summing to 6.8 min.", "r²SCAN relaxation in a fixed cell, 4 runs (cell with vacuum): from 48 s (24 atoms, 64 k-points, 5 steps) to 4.9 min (48 atoms, 32 k-points, 10 steps) on 16 vCPUs (Intel Xeon), summing to 9.1 min.", "r²SCAN single point, 5 runs: from 58 s (24 atoms, 121 k-points, cell with vacuum) to 3.0 min (48 atoms, 66 k-points, cell with vacuum) on 16 vCPUs (Intel Xeon), summing to 8.1 min.", "r²SCAN single point, 3 runs (6 atoms): from 66 s (1,936 k-points) to 2.4 min (2,299 k-points) on 4 vCPUs (Intel Xeon), summing to 4.6 min.", "Together these used 6.7 vCPU-hours.", "These runs were for 4 cuts of its faces together."]}}